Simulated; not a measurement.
{"formula": "La5GaSe8", "space_group": "I-4", "property": "band gap under pressure", "method": {"name": "r²SCAN+rVV10, from cells of slightly less and more volume with the shape and atoms relaxed, at 0 K", "program": "dft", "known_error": "In our tests of r²SCAN on nine mostly stiff crystals without moments, the gap's dE/d ln V was on average 1.0 eV from the measured one and its dE/dP 7 meV per GPa, though a soft crystal's error per GPa can be many times that."}, "notes": ["The remaining notes are on the crystal's structure and ground state.", "The gap in r²SCAN+rVV10 is typically 20 to 30% too narrow, by our tests."], "values": {"gap_slope_with_pressure_meV_per_GPa": -56.2, "gap_slope_with_log_volume_eV": 3.54, "least_direct_gap_slope_with_log_volume_eV": 2.41, "hydrostatic_bulk_modulus_GPa": 62.9}, "structure": {"cell": {"a": 9.078, "c": 9.039}, "sites": [["La", "2a", 0, 0, 0], ["La", "8g", 0.1309, 0.2482, 0.6206], ["Ga", "2c", 0, 0.5, 0.25], ["Se", "8g", 0.0747, 0.1718, 0.2983], ["Se", "8g", 0.0754, 0.321, 0.9409]], "relaxed_in": "r²SCAN+rVV10", "starting_structure": "a calculated one from the Alexandria database"}, "ground_state": {"method": "r²SCAN+rVV10", "program": "dft", "energy_above_hull_meV_per_atom": 37, "band_gap_eV": 1.34, "magnetic_order": "none"}, "notes_on_the_results": {"notes": ["With 2% less and more volume (steps of 0.02 in ln V), and the shape and atoms relaxed, the pressure changes by +1.32 and −1.20 GPa, which is a bulk modulus of 62.9 GPa. Each 1% of volume changes a by 0.35% and c by 0.30%.", "The r²SCAN+rVV10 gap changes by −71 meV when squeezed and by +71 meV when stretched, so dE/d ln V is 3.54 eV and dE/dP is −56.2 meV per GPa.", "The least direct gap changes by −49 meV when squeezed and by +48 meV when stretched, so its dE/d ln V is 2.41 eV and its dE/dP is −38.3 meV per GPa."]}, "run_times": {"this_property": ["r²SCAN+rVV10 relaxation in a fixed cell, 5 runs (14 atoms, 96 k-points): from 11 s (1 step) to 31 s (4 steps) on 16 vCPUs (AMD EPYC), summing to 1.9 min.", "r²SCAN+rVV10 single point with band energies, 3 runs (14 atoms, 3×3×3 k-mesh, bands at 14 k-points): 24 to 25 s each on 4 vCPUs (AMD EPYC), summing to 73 s.", "Together these used 35 vCPU-minutes."]}}